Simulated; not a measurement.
{"formula": "K2O", "space_group": "Fm-3m", "property": "the cohesive energy, and the share of it that comes from correlation", "method": {"name": "AFQMC on cohesion, starting from the crystal as relaxed in r²SCAN", "program": "Our DFT code; VASP 6.6.1", "as_run": ["Our DFT code calculated the energy by auxiliary-field quantum Monte Carlo (AFQMC) for the structure that r²SCAN relaxed, in a supercell of 12 atoms at one k-point, with a basis made from PBEsol's orbitals. VASP carried it to the infinite crystal by the random-phase approximation (RPA) on Hartree–Fock orbitals."], "by_quantity": ["cohesive energy: AFQMC"], "in_general": "Auxiliary-field quantum Monte Carlo (AFQMC), without a constraint, in a supercell of up to 168 electrons, carried to the infinite crystal by Hartree–Fock and the random-phase approximation (RPA). It leaves out vibrations and spin–orbit coupling. Our DFT code does the random walk, with harder atomic datasets than a ground state's, at their own cutoff. VASP gives Hartree–Fock and the RPA. Our own scripts choose the supercells, extrapolate in the basis and the k-mesh, and add the parts.", "caveats": ["The error is judged from tests against measurements, the walk's noise and the supercell's shape."]}, "notes": ["Our DFT code calculated the energy by auxiliary-field quantum Monte Carlo (AFQMC) for the structure that r²SCAN relaxed, in a supercell of 12 atoms at one k-point, with a basis made from PBEsol's orbitals. VASP carried it to the infinite crystal by the random-phase approximation (RPA) on Hartree–Fock orbitals.", "The error is judged from tests against measurements, the walk's noise and the supercell's shape. Much of it cancels between two forms of one formula, whose corrections have differed by about 0.02 eV per atom in our runs. The walk had 260 orbitals, and was carried to a complete basis by walking with more for each electron in a cell of 3 atoms."], "caution": "Some of these results are doubtful; see the notes after them.", "values": {"cohesive_energy_by_AFQMC_in_eV_per_atom": 2.66, "correction_by_AFQMC_to_the_cohesive_energy_in_eV_per_atom": -0.02, "share_of_the_cohesive_energy_that_comes_from_correlation_in_%": 57}, "structure": {"cell": {"a": 6.363}, "sites": [["K", "8c", 0.25, 0.25, 0.25], ["O", "4a", 0, 0, 0]], "relaxed_in": "r²SCAN", "starting_structure": "a measured one from the Crystallography Open Database"}, "notes_on_the_results": {"notes": ["Cohesive energy by AFQMC: 2.66 ± 0.06 eV per atom, from free atoms that are calculated in the same way, without zero-point motion.", "r²SCAN itself gives 2.68 eV per atom, so the correction by AFQMC is −0.02 ± 0.06.", "That correction is no more than its error, so it doesn't settle whether the two methods disagree.", "On the same structure, Hartree–Fock gives 1.15 eV per atom, and with the RPA's correlation on its orbitals it gives 2.37. The walk adds 0.29 to that, since the RPA overstates the free atoms' correlation more than the crystal's. So correlation gives 57 ± 1% of the cohesive energy."], "on_the_method": {"uncertainty_of_the_calculation": {"cohesive energy": "0.06 eV per atom"}}}, "run_times": {"this_calculation": ["Our DFT code, PBEsol ground state (3 atoms, 4×4×4 k-mesh): 2 s on 4 vCPUs (AMD EPYC).", "Our DFT code, free-projection AFQMC energy with its PBEsol orbitals (12 atoms, 1 k-point, 80 correlated electrons, 260 orbitals, statistical error of 1.2 meV per atom): 13 min on 32 vCPUs (AMD EPYC).", "Our DFT code, free-projection AFQMC energy with its PBEsol orbitals, 3 runs (3 atoms, 1 k-point, 20 correlated electrons): from 39 s (65 orbitals, statistical error of 1.6 meV per atom) to 9.7 min (230 orbitals, statistical error of 1.9 meV per atom) on 16 vCPUs (Intel Xeon), summing to 13 min."]}}